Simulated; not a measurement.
{"film": "amorphous In–Ga–Zn oxide (In:Ga:Zn = 1:1:4)", "defect": "one added H", "method": "Plane-wave PAW DFT in VASP 6.6.1, with the potentials In_d, Ga_d_GW, Zn, O and H, at 450 eV, in a periodic amorphous cell of about 72 metal atoms, made self-consistent at the one k-point (¼, ¼, ¼). Each run begins with a rough one in PBEsol, which in a charged cell gives a BRMIX warning, as it starts from neutral atoms. Every run is a single point at a structure that r²SCAN relaxed in our DFT code, in a cell that a learned potential had quenched. A defect's structure is a minimum from a search about one site. It needn't be the lowest there, nor its charge the stable one. The cell has one defect for about 100 O, and a uniform background cancels any charge. Its O are matched to the perfect film's by the least movement, which also names any vacant site, and a distance from the defect is from the nearest of that site and its H. r²SCAN and LAK are meta-GGAs, and HSE06 is a screened hybrid. A shift is a core electron's binding energy, as XPS sees it, less its element's mean in the perfect cell. An initial-state shift has no hole, and is that of the depth of r²SCAN's 1s level, for the metals too. A shift with the hole comes from the cost in total energy of taking an electron from one atom's O 1s, In 3d, Ga 2p or Zn 2p shell and out of the cell, while the valence electrons relax, without spin, and the atoms and the other core electrons are held. That cost less the 1s level's depth is set against its mean over eight O, or two atoms of that metal, drawn at random from the perfect cell, and the difference is added to the initial-state shift. A defect's cell is aligned with the perfect one on the levels of the half of the atoms that lie furthest from the defect. The atoms described are any hydroxyl's O, the nearest metal to any H on metal and, where electrons are trapped, the nearby metal or pair of metals whose spheres gain most s electrons in r²SCAN. Beside an H, those must also match the metals that hold the electrons in our DFT code. If that leaves no O or no metal, the most changed one is added, which is that within 4 Å whose 1s level the defect moves most, up or down. In, Ga and Zn count as bonded to O within 2.65, 2.35 and 2.5 Å, and to H within 2.45, 2.2 and 2.25, and H to O within 1.3.", "film's_making": "The film is modelled by 6 cubic, periodic and stoichiometric cells of 156 atoms, with no surface and no hydrogen of their own. A learned potential cooled each from a melt, at 10 K/ps from 1,900 to 700 K, at no pressure. 2 more of this film's cells were dropped for beginning to crystallise. r²SCAN relaxed the cells to zero pressure, though a cube keeps a shear stress of about 1 GPa, and aged them: it put a vacancy (neutral, and +2) or a proton at each O, or a hydride beside each metal atom, relaxed, undid that and relaxed again, and kept any form that was over 0.04 eV lower with no O–O or metal–metal bond. A wider search can still find lower ones. A sputtered or ALD film isn't made so, and its structure may differ.", "known_errors": "An initial-state shift can have the wrong sign beside a defect: in our first 450 or so defects, r²SCAN's hole added 0.4 to 1.0 eV at a hydroxyl, and took 0.3 to 1.0 eV from a metal with trapped electrons, 0.2 ± 0.1 from a hydride's metal and 0.1 ± 0.2 from an O beside a vacancy. Beside a charged defect that was alone, with no free carriers, the shifts would be roughly 0.2 eV higher for each positive charge and lower for each negative one, which can be 100% of them, and that isn't added. The few drawn atoms leave the zero of the shifts with a hole unsure by about 0.04 eV, or 8% of a shift of 0.5 eV. In five defects' cells, a cutoff of 600 eV or four k-points moved r²SCAN's shifts by at most 0.01 eV, or 2% of their mean size. Between gases, such shifts were within about 5% of those of PySCF with all electrons, though each metal had only two or three gases. No larger cell was tried, and no second code has repeated a film.", "lab_check": "Against hydroxyls' measured O 1s shifts in eight crystalline hydroxides and oxyhydroxides, r²SCAN's were 14% (0.16 eV) off on average, mostly too small, which passes our bar of 25%. LAK's and HSE06's were 12% off. In amorphous InGaZnO₄, ZnGa₂O₄ and ZnAl₂O₄, seven separations of O 1s from a metal's line, less the same in that metal's own oxide, were 92% (0.23 eV) off in r²SCAN, which misses that bar, though the sources themselves scatter by 0.1 to 0.3 eV. The shifts of metal–metal bonds in GaSe and InSe had the right sign and were 33% too small, but are too few for a test. No shift at a vacancy or a hydride was checked.", "series": "XPS shifts: added H atoms in amorphous In–Ga–Zn oxide (In:Ga:Zn = 1:1:4)", "cell": {"name": "cell 5, site 79", "atoms_with_no_defect": "In12 Ga12 Zn48 O84", "side_Å": 12.55, "film's_density_g/cm³": 5.7}, "charge": "+1", "hydrogen_is": "a hydroxyl", "atoms_within_4_Å_of_the_defect_or_described_below,_by_their_numbers_in_this_cell,_xyz_in_Å": "H 156: 0.00 0.00 0.00; O 142: -0.20 -0.95 -0.13; O 148: 0.51 1.48 0.91; Zn 59: 0.28 -1.60 1.69; Ga 21: -0.94 2.38 0.13; O 129: 1.66 0.08 -2.06; Ga 18: 0.87 -1.56 -2.04; In 7: -2.06 -1.77 -0.90; Zn 61: 2.14 1.90 0.00; O 132: -0.95 2.17 -1.71; O 139: -0.73 -0.23 2.94; Zn 70: 0.81 1.06 2.82; Zn 29: -2.45 0.10 2.06; O 150: -2.54 1.85 0.99; O 79: 2.19 -1.86 1.66; O 126: -0.83 -1.89 -2.68; O 98: -3.06 0.08 -1.62; In 6: 0.66 1.66 -2.97; O 106: -3.28 -1.18 0.77; O 136: 1.51 -3.03 -1.13; Zn 31: 3.48 -0.48 1.38; O 91: 1.78 2.96 -1.66; O 78: -1.34 -3.69 -0.26; Zn 46: -2.37 1.46 -2.78; O 125: 3.88 0.76 -0.09; Zn 51: -3.90 0.68 -0.06", "atoms": [{"line": "O 1s of atom 142", "is": "a hydroxyl's O", "neighbours_(and_how_many_O_each_metal_has)": "Zn at 1.99 Å (4 O), In at 2.17 Å (6 O), Ga at 2.27 Å (5 O); H at 0.982 Å", "from_the_defect_Å": 0.98, "in_the_perfect_film": "Ga at 1.86 Å (4 O), Zn at 1.92 Å (4 O), In at 2.09 Å (6 O)", "moved_from_there_Å": 0.23, "initial-state_shift_in_r²SCAN_eV": 0.53, "of_which_the_change_from_the_perfect_film_eV": 1.12, "shift_with_the_hole_eV": {"r²SCAN": 1.1, "LAK": 1.24, "HSE06": 1.11}}, {"line": "Zn 2p of atom 59", "is": "the most changed metal within 4 Å", "neighbours": "O at 1.92, 1.93, 1.99 and 2.11 Å; nearest metal Zn at 2.91 Å", "from_the_defect_Å": 2.34, "in_the_perfect_film": "O at 1.92, 1.94, 1.95 and 2.10 Å; nearest metal Zn at 2.90 Å", "moved_from_there_Å": 0.13, "initial-state_shift_in_r²SCAN_eV": -0.06, "of_which_the_change_from_the_perfect_film_eV": 0.34, "shift_with_the_hole_eV": {"r²SCAN": -0.02, "LAK": -0.02, "HSE06": -0.02}}], "other_atoms_within_4_Å": {"columns": "the atom (and its neighbours), its distance from the defect in Å, its initial-state shift in r²SCAN, and the change in that from the perfect film, in eV", "rows": ["O 148 (GaZn2) 1.81 0.18 0.46", "Ga 21 (4 O) 2.56 0.05 0.18", "O 129 (InGaZn) 2.65 -0.04 0.04", "Ga 18 (5 O, was 4 O) 2.71 0.01 0.29", "In 7 (6 O) 2.86 -0.46 0.19", "Zn 61 (4 O) 2.86 -0.06 0.09", "O 132 (InGaZn) 2.92 -0.32 0.13", "O 139 (GaZn3) 3.04 0.55 0.12", "Zn 70 (4 O) 3.12 0.13 0.25", "Zn 29 (4 O) 3.20 0.45 0.07", "O 150 (GaZn3) 3.29 0.41 0.09", "O 79 (Zn3) 3.32 -0.54 0.09", "O 126 (In2Ga) 3.39 -0.20 0.20", "O 98 (InZn3) 3.46 0.02 0.10", "In 6 (5 O) 3.47 -0.12 0.05", "O 106 (InZn3) 3.57 0.14 0.08", "O 136 (GaZn3) 3.57 -0.19 -0.10", "Zn 31 (4 O) 3.77 -0.05 0.04", "O 91 (InZn3) 3.83 -0.05 0.04", "O 78 (InGaZn) 3.93 -0.26 0.08", "Zn 46 (4 O) 3.93 -0.32 0.04", "O 125 (InZn3) 3.95 0.25 -0.03", "Zn 51 (4 O) 3.96 0.64 0.10"]}, "initial-state_shifts_in_r²SCAN_of_the_cell's_83_O_other_than_a_hydroxyl's": {"mean_change_from_the_perfect_film_of_the_13_within_4_Å_eV": 0.1, "greatest_eV": {"here": 0.89, "at_the_same_sites_in_the_perfect_film": 0.85}, "number_over_+0.8_eV": {"here": 1, "at_the_same_sites_in_the_perfect_film": 1}}, "rough_addition_to_the_shifts_beside_the_defect_if_it_were_alone,_with_no_background_or_free_carriers,_as_a_point_charge_in_the_film's_calculated_static_permittivity_eV": 0.22, "mean_seconds_for_one_hole_on_16_vCPUs,_with_the_last_two_starting_from_r²SCAN's_orbitals": {"the start in PBEsol": 319, "r²SCAN": 530, "LAK": 592, "HSE06": 3170}, "run_times": ["r²SCAN ground state, with core levels and field gradients, in VASP, 2 runs (156 to 157 atoms): 602 to 850 s each on 16 vCPUs (AMD EPYC).", "single points with a core hole in r²SCAN, then LAK, then HSE06, in VASP, 2 runs (157 atoms): 4,611 to 4,614 s each on 16 vCPUs (AMD EPYC).", "LAK ground state, with core levels and field gradients, in VASP (157 atoms): 866 s on 16 vCPUs (AMD EPYC).", "HSE06 ground state, with core levels and field gradients, in VASP (157 atoms): 2,760 s on 16 vCPUs (AMD EPYC)."]}